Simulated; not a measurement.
{"formula": "BiIn3Te2", "space_group": "I4/mmm", "property": "electric field gradients and quadrupole couplings", "method": {"name": "r²SCAN+rVV10", "program": "dft", "known_error": "In our tests on 74 crystals, 83 quadrupole couplings of various elements lay typically 10% from the measured ones, and within 25% four times in five, though small ones can be far off."}, "notes": ["The gradients are for atoms at rest. Vzz is the tensor's principal value of largest size. A coupling is the size of eQVzz/h, for the isotope's tabulated quadrupole moment Q (Stone, IAEA, INDC(NDS)-0833, 2021, and for Bi arXiv:2503.19488). A site's number counts its element's sites in the structure's order. The gradients are calculated with harder PAW data than usual, which can change the gradients at elements other than Bi by about a tenth.", "Spin–orbit coupling is left out, which can move the gradients at and beside Bi, In and Te. In our tests it moved some heavy elements' by next to nothing, and Bi's in Bi₂Se₃ by over half."], "caution": "Some of these results are doubtful; see the notes after them.", "values": {"sites": {"Bi": {"Vzz_1e21_V_per_m2": 13.8, "asymmetry": 0.0, "Vzz_axis": "along c (towards a neighbouring In)", "isotope": "209Bi", "quadrupole_coupling_size_MHz": 141, "highest_NQR_line_MHz": 23.5}, "In1": {"Vzz_1e21_V_per_m2": 10.5, "asymmetry": 0.0, "isotope": "115In", "quadrupole_coupling_size_MHz": 196, "highest_NQR_line_MHz": 32.7}, "In2": {"Vzz_1e21_V_per_m2": -5.52, "asymmetry": 0.0, "isotope": "115In", "quadrupole_coupling_size_MHz": 103, "highest_NQR_line_MHz": 17.2}, "Te": {"Vzz_1e21_V_per_m2": null}}}, "structure": {"cell": {"a": 4.398, "c": 18.487}, "sites": [["Bi", "2a", 0, 0, 0], ["In", "2b", 0, 0, 0.5], ["In", "4e", 0, 0, 0.1661], ["Te", "4e", 0, 0, 0.3294]], "relaxed_in": "r²SCAN+rVV10", "starting_structure": "a calculated one from the Alexandria database"}, "ground_state": {"method": "r²SCAN+rVV10", "program": "dft", "energy_above_hull_meV_per_atom": 30, "magnetic_order": "none"}, "notes_on_the_results": {"notes": ["In 10²¹ V/m², Vzz comes out as +0.94 (asymmetry 0.00) at Te. That isn't given as a value, since it changes much with the k-points.", "At Bi, a coarser mesh of k-points changes the gradient by 11%.", "By Löwdin's projections, Bi's p orbital along the axis of Vzz holds 1.07 electrons, and the two across it 1.11 each on average. These counts move charge from anions to cations, so they compare only between sites with like neighbours, and to about 0.03 electron. In our tests an imbalance of under 0.2 electron followed the gradient poorly.", "At In1 and In2, a coarser mesh of k-points may change the gradient by up to a quarter, or by 0.04 × 10²¹ V/m² where it is small."]}, "run_times": {"this_property": ["r²SCAN+rVV10 single point with electric field gradients (6 atoms, 2,352 k-points, 800 eV cutoff): 26 s on 16 vCPUs (AMD EPYC).", "r²SCAN+rVV10 single point with electric field gradients (6 atoms, 1,125 k-points, 800 eV cutoff): 48 s on 4 vCPUs (AMD EPYC).", "r²SCAN+rVV10 single point (6 atoms, 512 k-points): 18 s on 4 vCPUs (AMD EPYC).", "Together these used 11 vCPU-minutes."]}}